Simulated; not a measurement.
{"formula": "Mg2HgCdS4", "space_group": "I-42m", "property": "point defect", "of": {"defect": "Hg vacancy"}, "method": {"name": "HSE06 supercell at one k-point, with the atoms held where r²SCAN left them after a search in PBEsol, and corrected for its size", "program": "VASP 6.6.1, with our DFT code for the band gap and the permittivities, and pydefect 0.10.1 for the correction", "known_error": "This sort of defect wasn't checked systematically, but donors' levels deeper than 0.1 eV were 0.3 eV from measured ones on average, and anion vacancies' 0.5 eV; it binds localised holes less deeply than our study in r²SCAN, by up to 2 eV in the widest gaps."}, "notes": ["Charges from +4 to −2 were calculated, in a supercell of 48 atoms whose images lie 10.8 Å apart. There, at one mean-value k-point, away from Γ, VASP relaxed 38 defect structures with PBEsol, and then, with r²SCAN, the best at each charge that the defect held. A relaxation stops, often at its first step in the second functional, once it is predicted to gain under 4 meV more in the first or 8 meV in the second, and that gain is counted. One that runs out of steps may have up to 50 meV left. The size correction (after Kumagai and Oba) uses a static permittivity of 8.8 to 9.6 by axis.", "Only the nearest neighbours are listed, so longer bonds may be left out.", "The remaining notes are on the crystal's structure and ground state.", "The gap in r²SCAN is typically 20 to 30% too narrow, by our tests."], "caution": "Some of these results are doubtful; see the notes after them.", "structure": {"cell": {"a": 5.799, "c": 11.475}, "sites": [["Mg", "4d", 0, 0.5, 0.25], ["Hg", "2a", 0, 0, 0], ["Cd", "2b", 0, 0, 0.5], ["S", "8i", 0.2479, 0.2479, 0.3673]], "relaxed_in": "r²SCAN", "starting_structure": "a calculated one from the Alexandria database"}, "values": {"host_band_gap_eV": 2.58, "stable_charges": null, "transition_levels": [{"charges": "+4/+2", "above_valence_band_eV": 0.2, "below_conduction_band_eV": 2.39}, {"charges": "+2/0", "above_valence_band_eV": 0.89, "below_conduction_band_eV": 1.69}, {"charges": "0/-2", "above_valence_band_eV": null, "below_conduction_band_eV": null}]}, "ground_state": {"method": "r²SCAN", "program": "our DFT code", "energy_above_hull_meV_per_atom": 27, "magnetic_order": "none"}, "notes_on_the_results": {"notes": ["VASP then ran HSE06 on eight of the defect's structures and on the perfect cell, with the atoms held. Those are the states that were stable in r²SCAN or might become so, and the hybrid hasn't tested any other charge. The valence-band top is the perfect cell's highest level, moved by r²SCAN's step from its k-point to the true top, and the gap of 2.6 eV is HSE06's by our DFT code. These values leave out spin–orbit coupling, which hardly changes the ground state's gap.", "A hybrid can put a charge's structures and spins in another order than r²SCAN does, and tends to favour bonds between anions. So any other one that r²SCAN had relaxed was to be repeated too, if by r²SCAN's differences of energy it would come within 0.2 eV of being stable in HSE06, or within 0.8 eV where it has more such bonds than r²SCAN's choice. That added one run, at a charge of +2, but that changes none of the stable states.", "The level (+4/+2) lies 0.20 eV above the valence-band top and 2.39 eV below the conduction-band bottom. (+2/0) lies 0.89 eV above the valence-band top and 1.69 eV below the conduction-band bottom.", "At a charge of −2, its 4 nearest S (at first 2.57 Å away) move about 0.1 Å inwards. At a charge of 0, one S atom nearby moves 1.0 Å towards the site, and then has 1 S at 2.12 Å and 2 Mg at 2.48 to 2.52 Å, while one other S atom moves 1.0 Å. At a charge of +2, one S atom nearby moves 2.5 Å, into the empty site, and then has 2 S at 2.10 Å. At a charge of +4, one S atom nearby moves 2.3 Å, into the empty site, and then has 2 S at 1.99 to 2.11 Å, while one other S atom moves 2.1 Å towards the site, and 4 atoms have between them formed 3 S–S bonds of 1.99 to 2.11 Å.", "With self-interaction taken out, the study in r²SCAN traps a hole 1.53 eV from the valence-band top, at a charge of −1. Methods can differ by half an eV or more on such a carrier, even on one structure.", "At a charge of 0 at least one starting structure didn't settle, or rearranged the whole cell, and is left out. At a charge of 0 or above, the vacancy's holes can bond the anions around it in many ways. So further starting structures brought those anions together, or moved one towards the empty site. The most promising new structures, if any, were also relaxed in r²SCAN, and count where it finds them clearly lower. A still lower one isn't ruled out. That near the valence-band top, and at so high a charge, (+4/+2) may not lie in the gap at all, given the error of the correction for the cell's size.", "The study in r²SCAN has these doubts, which the hybrid hasn't tested. With the Fermi level at the valence-band top, Cd on Hg's site and a distant vacancy of Cd together cost 0.7 eV less, so there this vacancy may turn into such a pair.", "HSE06 often makes so wide a gap too narrow, by a few tenths of an eV or, in the widest, by over 2 eV, so levels may lie further from one edge or both than is given, and one just inside the true gap may be missed.", "Separate calculations, on this crystal or similar ones, suggest that, at a charge of +4, +3, +2, 0 or −2, the vacancy may have a lower structure than this search found. So the values that this is estimated to change most aren't given, and others may be off by some tenths of an eV. The other values and notes are for the structures that were found, which may persist behind a barrier that wasn't calculated."]}, "run_times": {"this_property": ["Our DFT code, r²SCAN single point (8 atoms, 75 k-points): 7 s on 4 vCPUs (AMD EPYC).", "Our DFT code, HSE06 single point with band energies (8 atoms, 75 k-points, bands at 1 k-point): 42 s on 16 vCPUs (AMD EPYC).", "Our DFT code, r²SCAN single point with band energies (8 atoms, 5×5×5 k-mesh, bands at 4 k-points): 7 s on 4 vCPUs (AMD EPYC).", "Our DFT code, r²SCAN DFPT Γ-point phonons, permittivity and Born charges with their ground state (8 atoms, 75 k-points, further k-points of its own for the field's response): 22 s on 16 vCPUs (AMD EPYC).", "pydefect, finite-size charge corrections, 52 runs: 2 to 4 s each on 4 vCPUs, summing to 2.4 min.", "Its runs, timed or not, include those on the perfect crystal, and the semilocal search for the defect's structures."]}}